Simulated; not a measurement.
{"formula": "Pd4AuBi", "space_group": "C2/m", "property": "orbital make-up of the electronic states", "method": {"name": "r²SCAN, with Löwdin's projections of the states", "program": "our DFT code", "known_error": "In our tests on 61 crystals, our DFT code and VASP agreed within 0.05 eV on a centre and 1 point on a share nine times in ten, but another choice of orbitals often changes a share by 10 to 60% of itself, and typically moves a centre by 0.1 eV, or by 0.3 for an early metal's d and 0.7 for a metal's p."}, "notes": ["Our DFT code projects the states on free atoms' orbitals, made orthogonal by Löwdin's method, and our own script averages over energy, so counts and shares are approximate.", "A shell's centre is the mean energy of the middle 80% of its filled states, over all its element's atoms, and its marks are the means around their 10% and 90% points. Its count includes its share of the bonds, so a formally empty shell has one too.", "Energies are from the Fermi level, and states are counted down to −12 eV, or −17 for Bi 6s and Bi 6p. A shell may have gaps between its marks, so its centre is a mean and needn't be a level. Weight in a distant band can pull a mark far out, and the centre too.", "Densities of states are of both spins, and are converged to about 5%, except beside narrow peaks and in dips. Those at the Fermi level are averaged over about 0.1 eV, so beside a steep edge they take in its tail.", "The rest of the states lies in shells that aren't named, such as most elements' outer s, or in no orbital, as between the atoms. Most metals' empty p shells aren't projected on, so their neighbours' counts and shares take in part of that weight.", "These states are calculated without spin–orbit coupling, which would split Au 5d and Bi 6p."], "structure": {"cell": {"a": 9.006, "b": 4.042, "c": 5.906, "beta": 109.45}, "sites": [["Pd", "4i", 0.3307, 0, 0.1602], ["Pd", "4i", 0.3339, 0, 0.673], ["Au", "2a", 0, 0, 0], ["Bi", "2c", 0, 0, 0.5]], "relaxed_in": "r²SCAN", "starting_structure": "a calculated one from the Alexandria database"}, "values": {"filled_shells": {"Pd 4d": {"electrons_per_atom": 9.4, "centre_eV": -2.49, "lower_mark_eV": -4.7, "upper_mark_eV": -0.9}, "Au 5d": {"electrons_per_atom": 9.7, "centre_eV": -4.41, "lower_mark_eV": -5.5, "upper_mark_eV": -1.9}, "Bi 6s": {"electrons_per_atom": 1.7, "centre_eV": -11.37, "lower_mark_eV": -12.5, "upper_mark_eV": -2.7}, "Bi 6p": {"electrons_per_atom": 3.0, "centre_eV": -4.5, "lower_mark_eV": -6.3, "upper_mark_eV": -1.1}}, "states_at_the_fermi_level_per_eV_per_atom": 0.41, "mean_states_per_eV_per_atom_in_ranges_from_the_fermi_level": {"−1.5 to 0 eV": 1.3, "−0.3 to 0 eV": 0.4, "0 to 0.3 eV": 0.44, "0 to 1.5 eV": 0.37}, "shares_at_the_fermi_level_percent": {"Pd 4d": 52, "Bi 6p": 19, "Au 5d": 5, "Bi 6s": 4, "the rest": 20}, "states_at_the_fermi_level_per_eV_per_atom_of_its_element": {"Pd 4d": 0.32, "Au 5d": 0.12, "Bi 6s": 0.088, "Bi 6p": 0.47}}, "ground_state": {"method": "r²SCAN", "program": "our DFT code", "energy_above_hull_meV_per_atom": 34, "magnetic_order": "none"}, "notes_on_the_results": {"notes": ["Within 1.5 eV of the Fermi level the density of states, per eV and atom and averaged over about 0.1 eV, is highest (2.35) at −1.00 eV. Within 1.5 eV of the Fermi level it is lowest (0.28) at +1.35 eV.", "The remaining notes are on the crystal's structure and ground state.", "Another structure of this formula, one from Alexandria in space group C2/m too but with its atoms arranged differently, lies 7 meV per atom below the crystal."]}, "run_times": {"this_property": ["Our DFT code, r²SCAN single point with density of states (6 atoms, 700 k-points, 3,888-point k-mesh for the density of states): 30 s on 16 vCPUs (AMD EPYC)."]}}